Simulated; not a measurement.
{"formula": "Ti5GaGe3", "space_group": "P6_3/mcm", "property": "electric field gradients and quadrupole couplings", "method": {"name": "r²SCAN", "program": "dft", "known_error": "In our tests on 74 crystals, none a known magnet or with a U, 83 quadrupole couplings lay typically 10% from the measured ones, but small ones can be far off, and in four salts with nearly degenerate d orbitals Fe's Mössbauer splittings were mostly 1.6 to 3 times too large."}, "notes": ["The gradients are for atoms at rest. Vzz is the tensor's principal value of largest size. A coupling is the size of eQVzz/h, for the isotope's tabulated quadrupole moment Q (Stone, IAEA, INDC(NDS)-0833, 2021). A site's number counts its element's sites in the structure's order."], "caution": "Some of these results are doubtful; see the notes after them.", "values": {"sites": {"Ti1": {"Vzz_1e21_V_per_m2": -0.54, "asymmetry": 0.0, "isotope": "49Ti", "quadrupole_coupling_size_MHz": 3.24, "highest_NQR_line_MHz": 0.694}, "Ti2": {"Vzz_1e21_V_per_m2": 0.82, "asymmetry": 0.93, "isotope": "49Ti", "quadrupole_coupling_size_MHz": 4.87, "highest_NQR_line_MHz": 0.948}, "Ge": {"Vzz_1e21_V_per_m2": -5.67, "asymmetry": 0.88, "isotope": "73Ge", "quadrupole_coupling_size_MHz": 26.9, "highest_NQR_line_MHz": 4.18}, "Ga": {"Vzz_1e21_V_per_m2": 2.37, "asymmetry": 0.0, "Vzz_axis": "along c (towards a neighbouring Ga)", "isotope": "69Ga", "quadrupole_coupling_size_MHz": 9.79, "highest_NQR_line_MHz": 4.9}}}, "structure": {"cell": {"a": 7.796, "c": 5.337}, "sites": [["Ti", "4d", "1/3", "2/3", 0], ["Ti", "6g", 0.277, 0, 0.25], ["Ge", "6g", 0.6141, 0, 0.25], ["Ga", "2b", 0, 0, 0]], "relaxed_in": "r²SCAN", "starting_structure": "a guess, made by putting other elements into a known structure and scaling its cell"}, "ground_state": {"method": "r²SCAN", "program": "dft", "energy_above_hull_meV_per_atom": 18, "magnetic_order": "antiferromagnetic", "kind_of_order_is_decided_in_this_method": false}, "notes_on_the_results": {"notes": ["By Löwdin's projections, Ga's p orbital along the axis of Vzz holds 0.76 electrons, and the two across it 0.83 each on average. These counts move charge from anions to cations, so they compare only between sites with like neighbours, and to about 0.03 electron. In our tests an imbalance of under 0.2 electron followed the gradient poorly.", "At Ti1, Ti2 and Ge, a coarser mesh of k-points may change the gradient by up to a quarter, or by 0.04 × 10²¹ V/m² where it is small.", "The gradients are those of the magnetic state, whose order, uneven filling of the orbitals or slight distortion can give a site a gradient or an asymmetry that the structure's symmetry forbids. Where it makes a site's atoms differ, the largest is given. Vzz runs from −5.67 to −5.41 at Ge. An NQR line leaves out the hyperfine field of that order, which would split it.", "Where the asymmetry is near 1, Vzz's sign and axis say little.", "The remaining notes are on the crystal's structure and ground state.", "The magnetic order is undecided, since the lowest states are too close to rank with confidence. Only some starts reach its moments, and DFT often gives such a metal moments that the real one lacks, so this one's may not be real."]}, "run_times": {"this_property": ["r²SCAN single point with electric field gradients, 2 runs (36 atoms, spin-polarised): 94 s (108 k-points) and 2.7 min (245 k-points) on 16 vCPUs (Intel Xeon).", "r²SCAN single point (36 atoms, 245 k-points, spin-polarised): 1.9 min on 16 vCPUs (AMD EPYC).", "Together these used 99 vCPU-minutes."]}}